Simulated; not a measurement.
{"material": "amorphous SiO₂/largely crystalline HfO₂ with an oxide layer of 75% Mg and 25% Ta", "family": "dipole layers between amorphous silica and largely crystalline hafnia", "design": {"dopant": "Mg", "codopant": "Ta", "share": 25}, "added_cations_1e14_per_cm2": {"Mg": 5.44, "Ta": 1.81}, "method": "Learned potentials made this structure. NEP89 quenched the two films, and PET-MAD relaxed them, and then, with every mass set to 25 u, melted the middle of the stack at 5000 K, held it at 3200 K for 4.5 ps, cooled it to 1400 K in 9 ps and then to 100 K, and relaxed it. r²SCAN at 500 eV (PAW, Γ point, dipole correction) then relaxed it for up to 12 steps, towards 0.12 eV/Å. Atoms tagged 0 stayed where the potentials put them, and those tagged 2 moved as one body. The undoped stacks' and crystalline oxides' values were calculated beforehand in the DFT code, with the same PAW files. A threshold shift is the vacuum step of a blank, which is the same stack with a layer of HfO₂, less this stack's.", "check_against_measurements": "This method missed its check: for six elements, differences between mean shifts were 0.32 V off, where 0.25 was allowed and predicting no change gives 0.44. That supports a large change's direction, and not its size. The other quantities are unchecked.", "limits": "There is no silicon channel, gate metal or fixed charge, and the layer was put at the interface by hand. The potentials have no explicit long-range electrostatics. PET-MAD's energies favour large dipoles more than r²SCAN's do, so it probably exaggerates differences between layers. The slab's free faces can set its gap. The melt's height is fixed by an assumed volume for each oxide, which the added thickness mostly repeats.", "note": "This is one small glass. Its step scatters from glass to glass by 0.6 to 1.2 V, depending on the layer, so only the mean of many is a prediction. A state's shares are as the DFT code divides it among the atoms, and another division would give other shares.", "zero_of_the_shifts": "The blank only adds HfO₂ to HfO₂, which should shift nothing, yet its vacuum step lies 0.26 ± 0.05 V from that of the stack with no layer, for an unknown cause. So the zero of these shifts is unsure by about that much, and those from the blank were mostly more negative than the measured ones.", "threshold_shift_of_all_cells_V": {"mean": -0.267, "standard_error": 0.081, "cells": 128, "mean_from_the_stack_with_no_layer": -0.003}, "r2SCAN": {"vacuum_step_hafnia_less_silica_eV": -0.934, "slab_gap_eV": 4.367, "highest_filled_state_shares": {"Si": 0.0, "O": 0.95, "Hf": 0.04, "Mg": 0.0, "Ta": 0.0}, "lowest_empty_state_shares": {"Si": 0.0, "O": 0.4, "Hf": 0.58, "Mg": 0.0, "Ta": 0.02}, "threshold_shift_V": -0.907, "largest_force_left_eV_per_angstrom": 0.19, "dopants": {"Mg": {"effective_coordination_number": 4.21, "oxygen_bond_angstrom": 2.005, "share_of_its_oxygens_on_Si": 0.48, "share_of_its_oxygens_on_Hf": 0.43}, "Ta": {"effective_coordination_number": 4.47, "oxygen_bond_angstrom": 1.912, "share_of_its_oxygens_on_Si": 0.4, "share_of_its_oxygens_on_Hf": 0.4}}, "Si_O_Si_bridges": 41, "oxygens_on_one_Si": 14, "O_O_bonds": 0}, "structure_from_the_learned_potentials": {"cell_angstrom": [10.5, 10.5, 28.0], "elements": "Si O O O O Si Si O O O Si O Si O O Si Si O Si Si O O O O O O O Si O O Si O O O O O O O Si O Si Si O O Si O Si O O O O Si O O O O Si O O O Si O O Si O O Si O O Si Si Si O O O O Hf O O Hf Hf O O O O O Hf O O O O O Hf O O O Hf O O O O O O Hf O O Hf Hf Hf O O O O O Hf O O Hf Hf Hf O O Hf O O Hf O O O O Hf Hf O O Hf O Hf O Hf Hf O Hf Hf O Mg Mg Ta O Mg O Mg Mg O Mg O O Ta O O O O O O", "tags": "1111101001001000110101010100110100111100100110101001001000011110010110111121112112111211121211222122111121221212211111122222212121221122221222221111111111111111111", "positions_angstrom": [[9.015, 1.342, 15.715], [5.872, 9.759, 12.403], [1.692, 7.542, 11.446], [7.037, 3.941, 15.234], [9.12, 1.976, 14.232], [1.683, 9.349, 5.742], [9.183, 7.042, 9.464], [3.358, 4.165, 8.338], [4.925, 0.256, 5.5], [9.127, 8.596, 10.098], [9.61, 0.079, 5.927], [5.833, 0.377, 7.967], [3.404, 1.562, 11.088], [0.012, 7.313, 8.619], [5.95, 8.423, 5.171], [5.747, 9.278, 8.237], [8.332, 2.1, 9.891], [8.69, 4.598, 13.013], [7.364, 8.308, 6.015], [6.146, 2.471, 12.162], [2.105, 6.207, 7.586], [2.942, 5.236, 12.024], [8.967, 1.576, 5.749], [1.273, 1.771, 13.945], [4.511, 8.769, 7.291], [5.4, 9.11, 9.825], [7.072, 8.589, 7.598], [4.584, 9.181, 5.697], [9.114, 0.746, 10.271], [2.206, 9.558, 14.591], [1.116, 0.447, 8.048], [4.59, 2.244, 11.885], [8.209, 4.13, 6.439], [3.106, 8.949, 5.019], [0.401, 4.315, 12.141], [4.069, 7.526, 15.095], [6.953, 2.082, 10.801], [3.461, 10.407, 11.436], [8.014, 2.541, 6.671], [8.266, 6.064, 8.339], [7.214, 4.712, 13.8], [0.682, 6.831, 7.214], [0.907, 7.991, 6.136], [0.242, 9.994, 11.934], [4.784, 9.284, 11.333], [1.533, 2.036, 8.033], [10.092, 9.936, 10.449], [8.243, 2.182, 8.243], [1.527, 4.822, 9.887], [2.145, 10.183, 7.054], [6.48, 2.259, 6.263], [2.518, 8.031, 15.244], [10.131, 0.107, 7.484], [10.202, 5.732, 6.558], [6.384, 1.653, 13.551], [7.892, 6.78, 5.846], [8.597, 5.654, 6.789], [3.987, 2.076, 7.073], [8.492, 9.428, 5.607], [9.224, 6.069, 10.778], [1.847, 4.212, 11.364], [3.592, 6.45, 9.805], [9.06, 3.448, 10.493], [5.31, 1.259, 6.704], [0.48, 10.253, 5.048], [3.623, 1.696, 9.51], [3.064, 2.584, 8.271], [0.94, 10.265, 9.516], [4.185, 7.87, 11.88], [2.675, 5.5, 8.906], [3.059, 6.784, 11.338], [9.385, 4.656, 11.52], [7.552, 0.598, 15.768], [3.762, 4.212, 15.478], [1.925, 9.307, 21.167], [5.273, 8.11, 17.418], [5.93, 7.074, 15.636], [8.908, 10.177, 17.738], [8.923, 9.307, 21.165], [3.71, 9.371, 17.865], [1.794, 6.759, 18.784], [3.675, 8.98, 22.98], [3.514, 7.936, 19.22], [7.182, 8.03, 19.185], [0.288, 0.187, 19.329], [1.92, 1.334, 20.965], [0.216, 4.098, 17.395], [0.233, 5.422, 19.275], [3.794, 5.413, 19.217], [5.424, 4.055, 21.165], [7.298, 2.689, 18.891], [8.925, 4.059, 21.169], [5.447, 6.769, 18.937], [3.622, 2.682, 18.908], [3.674, 1.288, 22.92], [0.173, 6.54, 22.93], [3.676, 10.419, 21.449], [10.375, 0.368, 15.753], [7.174, 6.538, 22.925], [1.925, 4.058, 21.164], [0.069, 7.824, 18.433], [7.093, 0.229, 19.325], [3.641, 0.208, 19.379], [5.462, 1.573, 18.84], [0.177, 3.729, 22.979], [7.782, 7.488, 16.864], [5.424, 7.834, 22.555], [0.173, 10.421, 21.45], [7.201, 4.088, 17.438], [7.173, 3.729, 22.981], [9.022, 2.458, 16.939], [0.173, 8.982, 22.978], [8.922, 1.335, 20.969], [0.17, 2.672, 18.902], [3.781, 4.162, 17.47], [6.355, 9.0, 15.248], [1.97, 5.3, 17.33], [8.971, 1.338, 18.886], [8.786, 6.794, 18.678], [8.923, 7.835, 22.556], [8.925, 6.586, 20.971], [3.675, 6.538, 22.927], [5.423, 2.583, 22.555], [5.422, 1.334, 20.969], [0.174, 1.288, 22.922], [1.886, 1.529, 18.841], [7.172, 8.98, 22.98], [2.277, 8.113, 16.899], [5.422, 6.582, 20.972], [8.524, 9.837, 13.461], [8.924, 2.583, 22.555], [1.923, 7.836, 22.559], [8.95, 5.128, 17.403], [7.103, 5.401, 19.221], [0.174, 5.173, 21.456], [5.425, 9.305, 21.163], [3.675, 5.172, 21.454], [7.175, 1.287, 22.926], [7.086, 9.387, 17.515], [7.175, 5.17, 21.454], [1.923, 6.586, 20.974], [1.924, 2.583, 22.551], [7.175, 10.421, 21.452], [3.674, 3.729, 22.979], [2.101, 5.223, 15.134], [1.871, 9.107, 12.518], [6.9, 10.282, 13.983], [5.464, 2.894, 17.174], [10.386, 3.365, 13.908], [3.847, 1.325, 15.166], [0.258, 9.576, 17.504], [5.205, 2.788, 15.131], [2.166, 2.608, 11.388], [10.189, 0.408, 13.56], [1.595, 6.973, 14.529], [0.408, 4.304, 15.434], [2.093, 1.095, 15.472], [5.342, 0.1, 17.467], [6.772, 6.226, 14.049], [2.081, 0.084, 17.309], [1.875, 2.545, 16.895], [5.564, 5.526, 17.18], [6.275, 4.012, 12.649]]}, "structure_after_r2SCAN": {"cell_angstrom": [10.5, 10.5, 28.0], "elements": "Si O O O O Si Si O O O Si O Si O O Si Si O Si Si O O O O O O O Si O O Si O O O O O O O Si O Si Si O O Si O Si O O O O Si O O O O Si O O O Si O O Si O O Si O O Si Si Si O O O O Hf O O Hf Hf O O O O O Hf O O O O O Hf O O O Hf O O O O O O Hf O O Hf Hf Hf O O O O O Hf O O Hf Hf Hf O O Hf O O Hf O O O O Hf Hf O O Hf O Hf O Hf Hf O Hf Hf O Mg Mg Ta O Mg O Mg Mg O Mg O O Ta O O O O O O", "tags": "1111101001001000110101010100110100111100100110101001001000011110010110111121112112111211121211222122111121221212211111122222212121221122221222221111111111111111111", "positions_angstrom": [[8.988, 1.393, 15.522], [5.849, 9.765, 12.311], [1.598, 7.368, 11.313], [6.999, 4.051, 15.043], [9.057, 2.031, 14.034], [1.683, 9.349, 5.742], [9.153, 7.069, 9.417], [3.358, 4.165, 8.338], [4.925, 0.256, 5.5], [9.049, 8.635, 9.99], [9.61, 0.079, 5.927], [5.833, 0.377, 7.967], [3.407, 1.587, 11.047], [0.012, 7.313, 8.619], [5.95, 8.423, 5.171], [5.747, 9.278, 8.237], [8.342, 2.115, 9.872], [8.701, 4.664, 12.929], [7.364, 8.308, 6.015], [6.116, 2.554, 12.037], [2.105, 6.207, 7.586], [2.939, 5.221, 12.02], [8.967, 1.576, 5.749], [1.199, 1.844, 13.756], [4.511, 8.769, 7.291], [5.384, 9.073, 9.803], [7.072, 8.589, 7.598], [4.584, 9.181, 5.697], [9.156, 0.792, 10.313], [2.152, 9.615, 14.504], [1.116, 0.447, 8.048], [4.55, 2.396, 11.803], [8.209, 4.13, 6.439], [3.106, 8.949, 5.019], [0.396, 4.345, 12.068], [4.037, 7.526, 14.893], [6.936, 2.089, 10.717], [3.524, 10.482, 11.346], [8.014, 2.541, 6.671], [8.266, 6.064, 8.339], [7.198, 4.814, 13.622], [0.682, 6.831, 7.214], [0.907, 7.991, 6.136], [0.16, 9.804, 11.894], [4.705, 9.304, 11.284], [1.533, 2.036, 8.033], [10.065, 9.914, 10.395], [8.243, 2.182, 8.243], [1.513, 4.825, 9.855], [2.145, 10.183, 7.054], [6.48, 2.259, 6.263], [2.543, 8.118, 15.095], [10.131, 0.107, 7.484], [10.202, 5.732, 6.558], [6.344, 1.739, 13.427], [7.892, 6.78, 5.846], [8.597, 5.654, 6.789], [3.987, 2.076, 7.073], [8.492, 9.428, 5.607], [9.221, 6.131, 10.751], [1.849, 4.21, 11.321], [3.623, 6.419, 9.795], [9.051, 3.484, 10.442], [5.31, 1.259, 6.704], [0.48, 10.253, 5.048], [3.652, 1.705, 9.477], [3.064, 2.584, 8.271], [0.93, 10.261, 9.51], [4.117, 7.885, 11.835], [2.675, 5.5, 8.906], [3.048, 6.772, 11.3], [9.395, 4.701, 11.444], [7.515, 0.679, 15.614], [3.746, 4.301, 15.247], [1.905, 9.398, 20.92], [5.245, 8.197, 17.197], [5.941, 7.144, 15.436], [8.886, 10.261, 17.519], [8.904, 9.398, 20.918], [3.691, 9.453, 17.662], [1.795, 6.833, 18.549], [3.655, 9.072, 22.732], [3.509, 8.041, 19.028], [7.173, 8.114, 18.947], [0.267, 0.269, 19.083], [1.901, 1.425, 20.718], [0.21, 4.184, 17.167], [0.228, 5.505, 19.022], [3.773, 5.518, 18.973], [5.404, 4.146, 20.918], [7.284, 2.766, 18.655], [8.905, 4.15, 20.922], [5.44, 6.872, 18.709], [3.574, 2.779, 18.624], [3.654, 1.379, 22.672], [0.153, 6.631, 22.683], [3.656, 10.511, 21.202], [10.335, 0.417, 15.533], [7.155, 6.63, 22.678], [1.906, 4.15, 20.917], [0.052, 7.896, 18.185], [7.057, 0.314, 19.072], [3.627, 0.317, 19.141], [5.43, 1.661, 18.598], [0.157, 3.82, 22.731], [7.749, 7.564, 16.628], [5.404, 7.925, 22.308], [0.153, 10.513, 21.203], [7.194, 4.175, 17.226], [7.153, 3.82, 22.733], [9.028, 2.542, 16.709], [0.154, 9.073, 22.731], [8.902, 1.426, 20.721], [0.145, 2.764, 18.69], [3.795, 4.282, 17.238], [6.298, 9.085, 15.08], [1.974, 5.372, 17.093], [8.953, 1.431, 18.652], [8.774, 6.877, 18.434], [8.904, 7.926, 22.309], [8.906, 6.677, 20.724], [3.656, 6.63, 22.68], [5.404, 2.674, 22.308], [5.402, 1.425, 20.722], [0.154, 1.38, 22.674], [1.849, 1.61, 18.599], [7.152, 9.071, 22.732], [2.285, 8.113, 16.726], [5.402, 6.673, 20.724], [8.503, 9.895, 13.331], [8.904, 2.674, 22.307], [1.903, 7.927, 22.312], [8.938, 5.207, 17.164], [7.089, 5.485, 18.98], [0.155, 5.265, 21.209], [5.405, 9.396, 20.916], [3.655, 5.263, 21.207], [7.155, 1.378, 22.679], [7.058, 9.494, 17.279], [7.155, 5.262, 21.206], [1.903, 6.677, 20.727], [1.904, 2.674, 22.304], [7.156, 10.512, 21.205], [3.654, 3.82, 22.732], [2.112, 5.316, 14.863], [1.14, 8.413, 12.792], [6.874, 10.356, 13.823], [5.453, 2.986, 16.95], [10.339, 3.417, 13.789], [3.8, 1.413, 14.955], [0.218, 9.66, 17.29], [5.155, 2.859, 14.924], [2.135, 2.609, 11.309], [10.164, 0.516, 13.328], [1.557, 7.136, 14.282], [0.409, 4.456, 15.214], [2.05, 1.132, 15.25], [5.301, 0.192, 17.23], [6.775, 6.339, 13.82], [2.054, 0.128, 17.097], [1.756, 2.573, 16.639], [5.552, 5.62, 16.951], [6.3, 4.106, 12.453]]}, "run_times": ["melt and quench of 2 cells with the learned potential PET-MAD, 64 runs (163 atoms): 2,509 to 5,820 s each on 4 vCPUs (AMD EPYC, Intel Xeon).", "r²SCAN relaxation, 128 runs (163 atoms): 96 to 949 s each on 16 vCPUs (AMD EPYC, Intel Xeon).", "HSE06 single point, 4 runs (163 atoms): 372 to 1,101 s each on 16 vCPUs (AMD EPYC, Intel Xeon)."]}